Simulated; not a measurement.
{"formula": "Nb3AuN", "space_group": "Cmcm", "property": "relaxed structure and formation energy", "method": {"name": "r²SCAN", "program": "our DFT code", "known_error": "On compounds other than oxides and halides in our tests, it missed measured formation enthalpies by 0.06 eV per atom and volumes by 1.6% on average. Its competing phases and elements may have used any of our builds. Put on one zero, their energies agreed within 0.13 meV per atom in nine of ten, but about one magnetic run in fifty ended in another state."}, "notes": ["A learned potential took the relaxation's first steps, and DFT finished it. No distortion of lower symmetry was looked for, except any that an order of spins or orbitals brings, so the crystal may be unstable against one.", "The values with spin–orbit coupling rest on a further run, with no atom moved. All the others leave it out. In our tests on six compounds, our DFT code and VASP differed by 0.01 eV per atom on average in the coupling's effect on the formation energy.", "The hull is built from a list of measured and predicted phases of these elements, in the same method. Most of those were relaxed by a learned potential and then loosely by DFT, which in a few left the potential's cell as it was.", "In our tests the cohesive energies of 22 transition metals missed by 0.4 eV per atom on average, and a compound carries its elements' errors in proportion.", "The states at the Fermi level are averaged over about 0.1 eV.", "A label such as Nb1 counts that element's sites, in the structure's order.", "The formation energy is relative to bcc Nb, fcc Au and N₂ molecules.", "Our list of phases has no other structure of this formula, so none was compared."], "values": {"formation_energy_eV_per_atom": -0.649, "energy_above_hull_meV_per_atom": 56, "cohesive_energy_eV_per_atom": 6.15, "band_gap_eV": 0.0, "states_at_fermi_level_per_eV_per_atom": 0.61, "unenhanced_sommerfeld_coefficient_mJ_per_K2_per_mol_of_atoms": 1.45, "density_g_per_cm3": 10.62, "volume_Å3_per_atom": 15.32, "magnetic_order": "none", "formation_energy_with_spin_orbit_eV_per_atom": -0.67, "band_gap_with_spin_orbit_eV": 0.0, "states_at_fermi_level_with_spin_orbit_per_eV_per_atom": 0.62, "dimensions_of_bonding": 3, "is_polar": false, "nearest_neighbours_Å": {"Nb–N": 2.12, "Nb–Au": 2.83}, "neighbours": {"Nb1": "2 N at 2.22 Å (163° apart), 3 Au (2 at 2.89 and 1 at 3.06 Å) and 10 Nb (4 at 3.01, 4 at 3.13 and 2 at 3.19 Å)", "Nb2": "2 N at 2.12 Å (98° apart), 9 Nb at 2.80 to 3.22 Å and 3 Au (2 at 2.83 and 1 at 2.84 Å)", "Au": "9 Nb at 2.83 to 3.06 Å and 2 Au at 3.19 Å", "N": "6 Nb (4 at 2.12 and 2 at 2.22 Å) [NNb₆ octahedron, angles 82 to 98°]"}, "lowest_mixture_of_other_formulas": [{"formula": "Nb2N", "space_group": "P-31m", "share_of_atoms": 0.6, "formation_energy_eV_per_atom": -1.052, "structure_is_from": "the Materials Project"}, {"formula": "Nb3Au2", "space_group": "I4/mmm", "share_of_atoms": 0.25, "formation_energy_eV_per_atom": -0.193, "structure_is_from": "the Materials Project"}, {"formula": "NbAu2", "space_group": "P6/mmm", "share_of_atoms": 0.15, "formation_energy_eV_per_atom": -0.168, "structure_is_from": "the Materials Project"}], "energy_above_that_mixture_meV_per_atom": 56}, "structure": {"cell": {"a": 3.192, "b": 10.945, "c": 8.769}, "sites": [["Nb", "4c", 0, 0.0305, 0.25], ["Nb", "8f", 0, 0.375, 0.033], ["Au", "4c", 0, 0.751, 0.25], ["N", "4a", 0, 0, 0]], "relaxed_in": "r²SCAN", "before_relaxation": {"source": "a calculated one from the Alexandria database", "space_group": "Cmcm", "cell": {"a": 3.198, "b": 11.059, "c": 8.862}, "sites": [["Nb", "4c", 0, 0.0287, 0.25], ["Nb", "8f", 0, 0.3746, 0.0315], ["Au", "4c", 0, 0.7509, 0.25], ["N", "4a", 0, 0, 0]]}}, "notes_on_the_results": {"notes": ["No lower state came from starting with parallel or opposed spins."]}, "run_times": {"relaxation_and_ground_state": ["The learned potential PET-MAD, first guess at the structure, which DFT may not use (10 atoms): 17 s on 4 vCPUs (Intel Xeon).", "Our DFT code, r²SCAN single point, 7 runs (10 atoms): from 8 s (240 k-points, light settings) to 32 s (648 k-points) on 4 vCPUs (Intel Xeon), summing to 2.7 min.", "Our DFT code, r²SCAN single point, 4 runs (20 atoms, 120 k-points, spin-polarised, light settings): 8 to 18 s each on 16 vCPUs (AMD EPYC), summing to 50 s.", "Our DFT code, r²SCAN relaxation (10 atoms, 288 k-points, 7 steps): 12 s on 16 vCPUs (AMD EPYC).", "Our DFT code, r²SCAN single point with band energies (10 atoms, 288 k-points, bands at 274 k-points): 29 s on 16 vCPUs (Intel Xeon).", "Our DFT code, r²SCAN single point with density of states (10 atoms, 144 k-points, 1,152-point k-mesh for the density of states): 11 s on 16 vCPUs (AMD EPYC).", "Our DFT code, r²SCAN+SOC single point with density of states (10 atoms, 144 k-points, 1,152-point k-mesh for the density of states): 16 s on 16 vCPUs (AMD EPYC).", "Together these used 44 vCPU-minutes."]}}